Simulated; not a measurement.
{"formula": "HfZrZn2", "space_group": "P4/mmm", "property": "orbital make-up of the electronic states", "method": {"name": "r²SCAN, with Löwdin's projections of the states", "program": "our DFT code", "known_error": "In our tests on 61 crystals, our DFT code and VASP agreed within 0.05 eV on a centre and 1 point on a share nine times in ten, but another choice of orbitals often changes a share by 10 to 60% of itself, and typically moves a centre by 0.1 eV, or by 0.3 for an early metal's d and 0.7 for a metal's p."}, "notes": ["Our DFT code projects the states on free atoms' orbitals, made orthogonal by Löwdin's method, and our own script averages over energy, so counts and shares are approximate.", "A shell's centre is the mean energy of the middle 80% of its filled states, over all its element's atoms, and its marks are the means around their 10% and 90% points. Its count includes its share of the bonds, so a formally empty shell has one too.", "In our tests against measurement (in arXiv:1505.05245 and arXiv:2007.11150), r²SCAN put the d states of Zn and Cd 1.6 to 3.2 eV too high.", "Energies are from the Fermi level, and states are counted down to −17 eV. A shell may have gaps between its marks, so its centre is a mean and needn't be a level. Weight in a distant band can pull a mark far out, and the centre too.", "Densities of states are of both spins, and are converged to about 5%, except beside narrow peaks and in dips. Those at the Fermi level are averaged over about 0.1 eV, so beside a steep edge they take in its tail.", "The rest of the states lies in shells that aren't named, such as most elements' outer s, or in no orbital, as between the atoms. Most metals' empty p shells aren't projected on, so their neighbours' counts and shares take in part of that weight.", "These states are calculated without spin–orbit coupling, which would split Hf 5d."], "structure": {"cell": {"a": 3.299, "c": 6.613}, "sites": [["Hf", "1a", 0, 0, 0], ["Zr", "1b", 0, 0, 0.5], ["Zn", "2h", 0.5, 0.5, 0.2428]], "relaxed_in": "r²SCAN", "starting_structure": "a calculated one from the Alexandria database"}, "values": {"filled_shells": {"Hf 5d": {"electrons_per_atom": 3.6, "centre_eV": -1.98, "lower_mark_eV": -5.4, "upper_mark_eV": -0.4}, "Zr 4d": {"electrons_per_atom": 3.5, "centre_eV": -1.69, "lower_mark_eV": -5.0, "upper_mark_eV": -0.4}, "Zn 3d": {"electrons_per_atom": 9.9, "centre_eV": -7.35, "lower_mark_eV": -7.5, "upper_mark_eV": -7.1}}, "states_at_the_fermi_level_per_eV_per_atom": 0.18, "mean_states_per_eV_per_atom_in_ranges_from_the_fermi_level": {"−1.5 to 0 eV": 0.73, "−0.3 to 0 eV": 0.41, "0 to 0.3 eV": 0.13, "0 to 1.5 eV": 0.61}, "shares_at_the_fermi_level_percent": {"Zr 4d": 45, "Hf 5d": 35, "Zn 3d": 1, "the rest": 18}, "states_at_the_fermi_level_per_eV_per_atom_of_its_element": {"Hf 5d": 0.25, "Zr 4d": 0.32, "Zn 3d": 0.005}}, "ground_state": {"method": "r²SCAN", "program": "our DFT code", "energy_above_hull_meV_per_atom": 15, "magnetic_order": "none"}, "notes_on_the_results": {"notes": ["Within 1.5 eV of the Fermi level the density of states, per eV and atom and averaged over about 0.1 eV, is highest (1.34) at −0.65 eV. It stays above half of that from −0.97 to −0.28 eV. Within 1.5 eV of the Fermi level it is lowest (0.10) at +0.10 eV."]}, "run_times": {"this_property": ["Our DFT code, r²SCAN single point with density of states (4 atoms, 726 k-points, 4,000-point k-mesh for the density of states): 25 s on 4 vCPUs (AMD EPYC)."]}}